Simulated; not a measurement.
{"material": "amorphous SiO₂/largely crystalline HfO₂ with an oxide layer of 75% Ac and 25% Ga", "family": "dipole layers between amorphous silica and largely crystalline hafnia", "design": {"dopant": "Ac", "codopant": "Ga", "share": 25}, "added_cations_1e14_per_cm2": {"Ac": 5.44, "Ga": 1.81}, "method": "Learned potentials made this structure. NEP89 quenched the two films, and PET-MAD relaxed them, and then, with every mass set to 25 u, melted the middle of the stack at 5000 K, held it at 3200 K for 4.5 ps, cooled it to 1400 K in 9 ps and then to 100 K, and relaxed it. r²SCAN at 500 eV (PAW, Γ point, dipole correction) then relaxed it for up to 12 steps, towards 0.12 eV/Å. Atoms tagged 0 stayed where the potentials put them, and those tagged 2 moved as one body. The undoped stacks' and crystalline oxides' values were calculated beforehand in the DFT code, with the same PAW files. A threshold shift is the vacuum step of a blank, which is the same stack with a layer of HfO₂, less this stack's.", "check_against_measurements": "This method missed its check: for six elements, differences between mean shifts were 0.32 V off, where 0.25 was allowed and predicting no change gives 0.44. That supports a large change's direction, and not its size. The other quantities are unchecked. No measured shift was compared for Ac. No measured shift was compared for Ga.", "limits": "There is no silicon channel, gate metal or fixed charge, and the layer was put at the interface by hand. The potentials have no explicit long-range electrostatics. PET-MAD's energies favour large dipoles more than r²SCAN's do, so it probably exaggerates differences between layers. The slab's free faces can set its gap. The melt's height is fixed by an assumed volume for each oxide, which the added thickness mostly repeats.", "note": "This is one small glass. Its step scatters from glass to glass by 0.6 to 1.2 V, depending on the layer, so only the mean of many is a prediction. A state's shares are as the DFT code divides it among the atoms, and another division would give other shares.", "zero_of_the_shifts": "The blank only adds HfO₂ to HfO₂, which should shift nothing, yet its vacuum step lies 0.26 ± 0.05 V from that of the stack with no layer, for an unknown cause. So the zero of these shifts is unsure by about that much, and those from the blank were mostly more negative than the measured ones.", "threshold_shift_of_all_cells_V": {"mean": -0.491, "standard_error": 0.072, "cells": 126, "mean_from_the_stack_with_no_layer": -0.238}, "r2SCAN": {"vacuum_step_hafnia_less_silica_eV": -0.604, "slab_gap_eV": 3.699, "highest_filled_state_shares": {"Si": 0.0, "O": 0.95, "Hf": 0.04, "Ac": 0.01, "Ga": 0.0}, "lowest_empty_state_shares": {"Si": 0.07, "O": 0.48, "Hf": 0.37, "Ac": 0.07, "Ga": 0.01}, "threshold_shift_V": -1.701, "largest_force_left_eV_per_angstrom": 0.376, "dopants": {"Ac": {"effective_coordination_number": 6.47, "oxygen_bond_angstrom": 2.569, "share_of_its_oxygens_on_Si": 0.47, "share_of_its_oxygens_on_Hf": 0.67}, "Ga": {"effective_coordination_number": 3.53, "oxygen_bond_angstrom": 1.84, "share_of_its_oxygens_on_Si": 0.43, "share_of_its_oxygens_on_Hf": 0.43}}, "Si_O_Si_bridges": 40, "oxygens_on_one_Si": 16, "O_O_bonds": 0}, "structure_from_the_learned_potentials": {"cell_angstrom": [10.5, 10.5, 30.0], "elements": "Si O Si Si Si O O Si O O Si O O O O O Si O Si O O O O Si O Si Si O O O O Si O O O Si Si Si O O O Si Si Si Si O Si O O O O O O Si O O Si O O O O O O O O O Si O O Si O O Hf Hf O O O O Hf O Hf O O O O O O O Hf O O O O Hf Hf O O O Hf Hf O O Hf Hf O O O Hf O O O O O O O Hf Hf O Hf O O O O O O O O Hf O Hf O Hf Hf O O Hf O Hf O Hf O Hf Hf O O O O Ac Ac Ga O O O O O O Ac O O O Ga Ac Ac Ac", "tags": "00010100000110000111010101100011010000111011011010101100001101001110101121222121112211121121222212212221221122112221221111221112121121122122111111111111111111111111", "positions_angstrom": [[4.517, 4.554, 6.428], [3.075, 4.313, 7.121], [4.161, 9.939, 6.445], [6.034, 7.699, 13.973], [8.043, 7.101, 6.51], [3.934, 0.292, 10.546], [4.951, 3.144, 5.771], [3.866, 0.668, 8.926], [1.1, 3.578, 8.788], [8.564, 9.489, 8.876], [5.426, 1.963, 6.788], [5.25, 5.318, 17.737], [6.871, 0.099, 10.792], [9.339, 2.092, 8.516], [1.422, 2.11, 6.68], [8.844, 5.83, 5.914], [1.598, 0.598, 7.261], [4.438, 7.755, 14.408], [2.91, 10.168, 11.717], [7.852, 8.16, 10.951], [9.036, 8.365, 6.572], [2.33, 6.53, 13.18], [6.899, 2.22, 7.354], [9.227, 4.618, 11.858], [2.257, 0.732, 8.74], [6.981, 6.8, 11.165], [8.143, 9.71, 10.423], [7.51, 6.721, 8.008], [4.508, 1.939, 8.142], [8.569, 0.456, 6.619], [9.409, 0.027, 11.152], [0.289, 0.644, 11.682], [5.689, 4.797, 7.535], [10.475, 5.572, 12.297], [2.621, 10.382, 6.226], [6.006, 6.187, 8.307], [9.541, 4.578, 6.63], [8.461, 1.982, 7.135], [3.497, 8.763, 12.278], [6.0, 6.298, 9.949], [4.098, 3.005, 13.728], [9.264, 9.726, 7.409], [1.519, 5.241, 12.706], [0.4, 8.364, 15.185], [1.624, 3.633, 7.235], [1.328, 9.876, 11.583], [4.92, 2.886, 15.156], [5.227, 0.574, 5.973], [8.818, 3.587, 13.08], [0.638, 4.596, 6.37], [2.383, 4.39, 11.632], [5.017, 7.252, 7.586], [0.052, 1.399, 13.197], [3.033, 7.911, 13.611], [9.304, 4.631, 8.263], [4.519, 5.859, 5.437], [5.155, 7.275, 5.96], [0.322, 10.137, 7.454], [6.089, 6.951, 12.524], [6.584, 9.243, 13.717], [6.736, 7.377, 5.576], [1.944, 8.647, 14.583], [4.384, 8.617, 5.538], [4.37, 9.854, 8.084], [0.127, 6.78, 15.503], [9.643, 3.614, 10.688], [9.227, 2.151, 13.85], [8.979, 3.137, 6.113], [6.945, 7.071, 15.124], [10.008, 3.449, 9.148], [1.345, 4.022, 13.838], [8.052, 1.039, 13.724], [3.799, 2.958, 23.043], [10.188, 3.829, 19.237], [9.042, 1.547, 22.558], [3.801, 1.586, 24.517], [2.052, 4.076, 22.741], [0.348, 8.113, 20.932], [0.3, 2.961, 23.038], [5.753, 3.082, 19.215], [5.202, 1.275, 20.214], [7.825, 4.139, 17.551], [5.548, 1.547, 22.557], [3.797, 6.845, 24.488], [9.962, 2.124, 18.119], [0.432, 5.718, 19.812], [5.77, 0.21, 18.514], [2.054, 9.332, 22.729], [3.861, 3.75, 18.443], [2.031, 7.586, 18.906], [7.3, 4.406, 24.562], [3.667, 1.722, 18.692], [3.796, 4.403, 24.563], [0.303, 8.216, 23.009], [5.548, 5.554, 24.127], [9.048, 4.073, 22.746], [7.047, 6.667, 19.633], [3.806, 9.642, 24.547], [9.053, 0.291, 24.135], [0.601, 6.721, 17.603], [5.548, 4.074, 22.751], [0.302, 4.406, 24.556], [7.302, 8.212, 23.013], [2.342, 2.683, 12.64], [0.299, 6.846, 24.481], [5.545, 6.801, 22.535], [3.762, 2.842, 20.923], [9.03, 6.821, 20.314], [5.557, 9.33, 22.732], [2.052, 6.805, 22.531], [9.802, 9.038, 14.221], [10.308, 4.865, 17.362], [7.297, 1.588, 24.519], [0.304, 9.643, 24.547], [0.302, 1.587, 24.508], [8.845, 0.029, 20.708], [3.804, 8.213, 23.011], [7.297, 6.846, 24.49], [6.772, 4.821, 19.016], [3.196, 0.773, 12.869], [8.572, 4.715, 20.116], [7.28, 1.2, 20.53], [9.044, 6.802, 22.532], [7.306, 9.642, 24.552], [7.959, 8.693, 20.711], [9.34, 7.347, 18.407], [0.415, 2.942, 20.908], [2.051, 5.554, 24.12], [0.412, 8.882, 16.746], [7.297, 2.959, 23.044], [0.462, 0.325, 20.29], [2.037, 9.272, 20.317], [9.049, 5.553, 24.122], [1.384, 0.981, 16.409], [3.703, 5.39, 19.692], [5.555, 0.291, 24.136], [2.056, 1.549, 22.556], [0.259, 0.191, 17.873], [9.052, 9.331, 22.73], [2.055, 0.292, 24.133], [7.794, 10.072, 16.265], [2.113, 1.845, 20.309], [2.25, 6.33, 20.531], [3.456, 7.977, 20.925], [5.307, 1.286, 15.34], [6.333, 3.656, 15.154], [2.041, 10.169, 18.545], [5.814, 0.837, 12.709], [7.013, 8.574, 18.113], [8.196, 9.784, 14.568], [1.238, 1.841, 11.14], [1.814, 3.366, 18.803], [9.395, 2.661, 15.353], [7.992, 5.56, 11.518], [3.895, 3.224, 16.401], [8.864, 10.302, 18.695], [3.735, 10.458, 16.885], [2.445, 5.653, 17.184], [3.456, 0.204, 20.721], [4.578, 8.242, 17.53], [3.865, 6.632, 17.862], [8.267, 5.092, 15.464], [7.452, 1.683, 17.307], [1.278, 3.322, 16.234]]}, "structure_after_r2SCAN": {"cell_angstrom": [10.5, 10.5, 30.0], "elements": "Si O Si Si Si O O Si O O Si O O O O O Si O Si O O O O Si O Si Si O O O O Si O O O Si Si Si O O O Si Si Si Si O Si O O O O O O Si O O Si O O O O O O O O O Si O O Si O O Hf Hf O O O O Hf O Hf O O O O O O O Hf O O O O Hf Hf O O O Hf Hf O O Hf Hf O O O Hf O O O O O O O Hf Hf O Hf O O O O O O O O Hf O Hf O Hf Hf O O Hf O Hf O Hf O Hf Hf O O O O Ac Ac Ga O O O O O O Ac O O O Ga Ac Ac Ac", "tags": "00010100000110000111010101100011010000111011011010101100001101001110101121222121112211121121222212212221221122112221221111221112121121122122111111111111111111111111", "positions_angstrom": [[4.517, 4.554, 6.428], [3.075, 4.313, 7.121], [4.161, 9.939, 6.445], [6.123, 7.736, 14.002], [8.043, 7.101, 6.51], [3.948, 0.315, 10.523], [4.951, 3.144, 5.771], [3.866, 0.668, 8.926], [1.1, 3.578, 8.788], [8.564, 9.489, 8.876], [5.426, 1.963, 6.788], [5.164, 5.192, 17.715], [6.861, 0.169, 10.748], [9.339, 2.092, 8.516], [1.422, 2.11, 6.68], [8.844, 5.83, 5.914], [1.598, 0.598, 7.261], [4.503, 7.761, 14.306], [2.92, 10.119, 11.666], [7.832, 8.213, 10.922], [9.036, 8.365, 6.572], [2.549, 6.41, 12.972], [6.899, 2.22, 7.354], [9.312, 4.675, 11.796], [2.257, 0.732, 8.74], [7.03, 6.829, 11.151], [8.124, 9.758, 10.418], [7.51, 6.721, 8.008], [4.508, 1.939, 8.142], [8.569, 0.456, 6.619], [9.42, 0.027, 11.115], [0.316, 0.61, 11.624], [5.689, 4.797, 7.535], [10.632, 5.579, 12.078], [2.621, 10.382, 6.226], [6.006, 6.187, 8.307], [9.541, 4.578, 6.63], [8.461, 1.982, 7.135], [3.578, 8.711, 12.124], [6.011, 6.305, 9.95], [4.084, 2.912, 13.738], [9.264, 9.726, 7.409], [1.645, 5.169, 12.544], [0.441, 8.268, 14.952], [1.624, 3.633, 7.235], [1.338, 9.823, 11.534], [4.832, 2.775, 15.212], [5.227, 0.574, 5.973], [8.858, 3.691, 13.028], [0.638, 4.596, 6.37], [2.483, 4.222, 11.53], [5.017, 7.252, 7.586], [0.095, 1.469, 13.104], [3.134, 7.829, 13.444], [9.304, 4.631, 8.263], [4.519, 5.859, 5.437], [5.155, 7.275, 5.96], [0.322, 10.137, 7.454], [6.234, 6.95, 12.565], [6.693, 9.282, 13.8], [6.736, 7.377, 5.576], [1.967, 8.51, 14.332], [4.384, 8.617, 5.538], [4.37, 9.854, 8.084], [0.05, 6.727, 15.297], [9.635, 3.576, 10.674], [9.263, 2.234, 13.764], [8.979, 3.137, 6.113], [6.95, 7.118, 15.219], [10.008, 3.449, 9.148], [1.367, 4.027, 13.715], [8.105, 1.104, 13.603], [3.599, 2.912, 22.955], [10.01, 3.857, 19.076], [8.843, 1.501, 22.47], [3.602, 1.54, 24.429], [1.852, 4.03, 22.653], [0.163, 7.991, 20.864], [0.101, 2.916, 22.95], [5.607, 3.054, 19.264], [5.014, 1.22, 20.17], [7.801, 4.056, 17.706], [5.348, 1.502, 22.469], [3.597, 6.8, 24.4], [9.861, 2.149, 17.922], [0.305, 5.73, 19.605], [5.636, 0.177, 18.466], [1.854, 9.287, 22.641], [3.735, 3.685, 18.513], [1.797, 7.754, 18.825], [7.1, 4.361, 24.474], [3.515, 1.665, 18.637], [3.596, 4.358, 24.475], [0.103, 8.17, 22.921], [5.348, 5.508, 24.039], [8.848, 4.027, 22.658], [6.92, 6.696, 19.436], [3.606, 9.596, 24.459], [8.853, 0.246, 24.047], [0.523, 6.793, 17.468], [5.348, 4.028, 22.663], [0.102, 4.36, 24.468], [7.103, 8.167, 22.925], [2.317, 2.581, 12.622], [0.099, 6.8, 24.393], [5.345, 6.755, 22.447], [3.522, 2.796, 20.814], [8.919, 6.848, 20.187], [5.357, 9.285, 22.644], [1.852, 6.76, 22.443], [9.883, 9.017, 13.99], [10.192, 4.922, 17.208], [7.097, 1.542, 24.43], [0.104, 9.598, 24.459], [0.102, 1.541, 24.42], [8.715, 0.031, 20.694], [3.604, 8.168, 22.923], [7.097, 6.8, 24.402], [6.65, 4.798, 19.081], [3.177, 0.684, 12.851], [8.459, 4.778, 20.118], [7.105, 1.214, 20.505], [8.844, 6.756, 22.444], [7.106, 9.597, 24.464], [7.825, 8.671, 20.591], [9.23, 7.399, 18.256], [0.169, 2.925, 20.771], [1.851, 5.508, 24.032], [0.576, 8.808, 16.508], [7.097, 2.914, 22.956], [0.289, 0.222, 20.799], [1.726, 9.33, 20.26], [8.85, 5.508, 24.034], [1.298, 0.995, 16.097], [3.515, 5.424, 19.602], [5.355, 0.246, 24.048], [1.856, 1.504, 22.468], [-0.092, 0.237, 17.315], [8.852, 9.285, 22.642], [1.855, 0.246, 24.045], [8.443, 10.29, 16.195], [1.826, 1.776, 20.189], [2.066, 6.41, 20.409], [3.223, 8.005, 20.858], [5.175, 1.159, 15.408], [6.289, 3.476, 15.253], [1.441, 10.53, 18.607], [5.778, 0.868, 12.75], [6.963, 8.597, 18.004], [8.37, 9.887, 14.448], [1.277, 1.773, 11.047], [1.655, 3.378, 18.712], [9.414, 2.73, 15.26], [8.103, 5.625, 11.394], [3.812, 3.182, 16.427], [8.828, 10.362, 18.704], [3.462, 10.388, 16.969], [2.34, 5.78, 17.043], [3.246, 0.145, 20.586], [4.518, 8.169, 17.43], [3.872, 6.54, 17.704], [8.233, 5.061, 15.542], [7.277, 1.705, 17.341], [1.251, 3.403, 16.161]]}, "run_times": ["melt and quench of 2 cells with the learned potential PET-MAD, 64 runs (164 atoms): 3,773 to 7,438 s each on 4 vCPUs (AMD EPYC).", "r²SCAN relaxation, 128 runs (164 atoms): 340 to 8,489 s each on 16 vCPUs (AMD EPYC, Intel Xeon).", "HSE06 single point, 4 runs (164 atoms): 819 to 1,460 s each on 16 vCPUs (AMD EPYC)."]}